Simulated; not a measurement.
{"formula": "K3UI2Br6", "space_group": "C2/m", "property": "orbital make-up of the electronic states", "method": {"name": "r²SCAN+U (U = 1 eV on uranium), with Löwdin's projections of the states", "program": "dft", "known_error": "We haven't tested it with a U on an f shell, and without a U another choice of orbitals often changes a share by 10 to 60% of itself, and typically moves a centre by 0.1 eV, or by 0.3 for an early metal's d and 0.7 for a metal's p."}, "notes": ["The DFT code projects the states on free atoms' orbitals, made orthogonal by Löwdin's method, and our own script averages over energy, so counts and shares are approximate.", "A shell's centre is the mean energy of the middle 80% of its filled states, over all its element's atoms, and its marks are the means around their 10% and 90% points. Its count includes its share of the bonds, so a formally empty shell has one too.", "Energies are from the valence-band top, and states are counted down to −12 eV, or −17 for K 3p, U 6d, I 5p and Br 4p. A shell may have gaps between its marks, so its centre is a mean and needn't be a level. Weight in a distant band can pull a mark far out, and the centre too.", "The U lowers the filled states of the shell that it acts on and raises the empty ones, so these figures depend on its size.", "In reality the 5f states of U are much changed by spin–orbit coupling and by correlation, which are left out, so their figures are only a rough guide.", "The shares of the highest filled and the lowest empty state are means over any states that are degenerate with them. Those within 0.3 eV can differ, since a flatter band nearby can outweigh that state.", "The rest of the states lies in shells that aren't named, such as most elements' outer s, or in no orbital, as between the atoms. Most metals' empty p shells aren't projected on, so their neighbours' counts and shares take in part of that weight.", "The d shell of U is wide enough to take in part of the neighbours' states, so its weight in the filled states can be too high.", "These states are calculated without spin–orbit coupling, which would split Br 4p and I 5p, and could mix or swap the make-up of the band edges.", "The remaining notes are on the crystal's structure and ground state.", "The ground state's moments on uranium are the spins alone, without the orbital moments that spin–orbit coupling brings. The real moments on uranium, and their order, may be quite different, or they may vanish.", "The ground state's two gaps alone don't show whether spin–orbit coupling has inverted the bands.", "In our tests on UO₂, CeO₂ and CeF₃, the gap in r²SCAN+U was about 1 to 3 eV too narrow (against the measured gaps in Chen and Kaltsoyannis, J. Phys. Chem. C 126, 11426, 2022; Lukens et al., Chemical Science, 2023; and Itoh et al., Journal of Luminescence, 2009).", "With spin–orbit coupling a gap in r²SCAN+U is usually too narrow, unless the bands are inverted, so it needn't be nearer the real one than the gap without.", "r²SCAN+U can choose the wrong magnetic order, or give one to a crystal that really has none."], "caution": "The crystal's structure or ground state is in some doubt; see the notes after the results.", "structure": {"cell": {"a": 17.056, "b": 9.389, "c": 6.277, "beta": 90.21}, "sites": [["K", "2a", 0, 0, 0], ["K", "4f", 0.25, 0.25, 0.5], ["U", "2d", 0, 0.5, 0.5], ["I", "4i", 0.192, 0, 0.1337], ["Br", "4i", 0.3712, 0, 0.7477], ["Br", "8j", 0.0685, 0.2943, 0.7402]], "relaxed_in": "r²SCAN+U (U = 1 eV on uranium)", "starting_structure": "a calculated one from the Alexandria database"}, "values": {"filled_shells": {"K 3p": {"electrons_per_atom": 6.0, "centre_eV": -12.82, "lower_mark_eV": -12.9, "upper_mark_eV": -12.8}, "U 6d": {"electrons_per_atom": 2.5, "centre_eV": null, "lower_mark_eV": null, "upper_mark_eV": -2.7}, "U 5f": {"electrons_per_atom": 2.7, "centre_eV": -1.84, "lower_mark_eV": -2.4, "upper_mark_eV": -1.1}, "I 5p": {"electrons_per_atom": 5.7, "centre_eV": -0.24, "lower_mark_eV": -0.5, "upper_mark_eV": -0.1}, "Br 4p": {"electrons_per_atom": 5.3, "centre_eV": -2.38, "lower_mark_eV": -3.5, "upper_mark_eV": -1.5}}, "shares_within_0.3_eV_of_the_valence_band_top_percent": {"I 5p": 94, "U 5f": 2, "Br 4p": 2, "the rest": 2}, "shares_within_0.3_eV_of_the_conduction_band_bottom_percent": {"U 5f": 69, "Br 4p": 25, "I 5p": 3, "the rest": 2}, "shares_of_the_highest_filled_state_percent": {"I 5p": 96, "U 5f": 3, "the rest": 1}, "shares_of_the_lowest_empty_state_percent": {"U 5f": 67, "Br 4p": 27, "I 5p": 4, "the rest": 3}, "other_spins_edge_below_the_valence_band_top_eV": 0.01, "other_spins_edge_above_the_conduction_band_bottom_eV": 0.74, "top_and_bottom_have_opposite_spins": false}, "ground_state": {"method": "r²SCAN+U", "program": "dft", "energy_above_hull_meV_per_atom": 96, "magnetic_order": "ferromagnetic", "kind_of_order_is_decided_in_this_method": false}, "notes_on_the_results": {"notes": ["Part of U 6d lies far down, among the s bands, which pull its lower mark down to −14.7 eV, and can pull its centre too, which comes out at −4.89 eV, so neither is given as a value.", "The highest energy at which K 3p holds most of the states is −12.73 eV, and the next band begins 2.25 eV above that.", "The remaining notes are on the crystal's structure and ground state.", "The crystal's relaxation began in space group P-1 with 12 atoms in the primitive cell, and ended within 0.03 Å of the higher symmetry of space group C2/m.", "The magnetic order is undecided, since the lowest states are too close to rank with confidence.", "The electrons with a U may settle in several states, and this is the lowest that a search found in this cell."]}, "run_times": {"this_property": ["r²SCAN+U single point with density of states (12 atoms, 80 k-points, 441-point k-mesh for the density of states, spin-polarised): 6.1 min on 16 vCPUs (Intel Xeon)."]}}